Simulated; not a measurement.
{"formula": "ZrS2", "space_group": "P-3m1", "property": "the optical frequencies, with the atoms that move in each", "method": {"name": "lattice dynamics at Γ, starting from the crystal as relaxed in LAK", "program": "VASP 6.6.1", "run_in": "LAK", "as_run": ["VASP calculated the vibrations at Γ from displacements in LAK, for the relaxed crystal."], "in_general": "The harmonic frequencies at the zone centre of the primitive cell are calculated in the ground state's own method and magnetic order, for a metal or an insulator. They leave out the longitudinal shift, anharmonicity and the rest of the zone, so they can't show that a crystal is stable. Against 15 or more crystals' measurements, r²SCAN's and HSE06's highest frequency was typically 2 or 3% off, more if soft. Our DFT code gives the force constants, or VASP the forces on displaced atoms, from which our own scripts take them. The scripts impose the crystal's symmetry and the acoustic sum rule, and find the modes."}, "notes": ["VASP calculated the vibrations at Γ from displacements in LAK, for the relaxed crystal."], "values": {"lowest_optical_vibration_at_Γ_in_cm⁻¹": 150, "highest_vibration_at_Γ_without_the_longitudinal_shift_in_cm⁻¹": 322}, "structure": {"cell": {"a": 3.736, "c": 6.006}, "sites": [["Zr", "1a", 0, 0, 0], ["S", "2d", "1/3", "2/3", 0.2384]], "relaxed_in": "LAK", "starting_structure": "a calculated one from the Materials Project"}, "notes_on_the_results": {"notes": ["Optical vibrations at Γ in cm⁻¹, each with the element that has the largest share of its kinetic energy: 150 (×2, 59% S), 251 (×2, 100% S), 318 (100% S), 322 (59% S). In a polar crystal these are the transverse frequencies.", "Each element's frequency in cm⁻¹, if one of its atoms moved in every primitive cell, all in step, with the other atoms held, as a root mean square over sites and directions: Zr 143 and S 229. That leaves out the forces between an atom and its own copies, the nearest 3.7 Å away, so an atom that moved alone could be far faster. The root mean square of all the frequencies at Γ, with the three acoustic ones as zero, is 204 cm⁻¹."]}, "run_times": {"this_calculation": ["VASP, LAK forces in one displaced cell for Γ phonons, 3 runs (3 atoms, 243 k-points): 31 to 36 s each on 16 vCPUs, summing to 1.7 min."]}}